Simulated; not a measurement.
{"formula": "CoSb2O4", "space_group": "P4_2/m", "property": "magnetic ordering temperature, exchange couplings and magnons", "method": {"name": "r²SCAN+U (U = 2.3 eV on Co) fit to collinear orders' energies, with a classical Monte Carlo", "program": "The DFT code and UppASD 6.0.2", "known_error": "On oxides and fluorides with a U it was mostly too low, and came within a quarter of the measured ordering temperature for 7 of 9 in our first test but only 1 of 11 in a second, where it gave 0.1 to 2 times the measured one, and it was far too high for a ferromagnetic iodide."}, "notes": ["The couplings are from the energies of collinear orders, with the relaxed crystal held. 13 runs were made, in cells of up to 56 atoms. The k-meshes have 12 to 24 points.", "The magnons are from linear spin-wave theory without anisotropy.", "The Curie–Weiss temperature is much rougher than an ordering temperature, and can have the wrong sign where couplings compete.", "A coupling's neighbours are the number of such pairs that an atom of its first site has, on average.", "With the same couplings, quantum spins S would have mean-field and Curie–Weiss temperatures (S + 1)/S times as large as these classical ones.", "With a U the couplings and magnons may still be too strong. Classical spins order too low, which can hide that in the temperature.", "The values leave out spin–orbit coupling.", "The remaining notes are on the crystal's structure and ground state.", "In our tests on oxides, the gap in r²SCAN with a U missed measured ones by 0.5 eV on average, and was about as often too wide as too narrow.", "r²SCAN+U can choose the wrong magnetic order, or give one to a crystal that really has none.", "With a U, an order of the d orbitals can distort a crystal far more than it really does."], "values": {"neel_temperature_K": 32, "mean_field_temperature_K": 53, "curie_weiss_temperature_K": 16, "model_keeps_the_order": true, "magnon_bandwidth_meV": 16, "fastest_magnon_speed_km_per_s": 2.1, "mean_spins_with_what_they_induce_μB": {"Co": 3.0}, "chief_couplings": [{"pair": "Co–Co", "distance_Å": 2.93, "neighbours": 1, "spins": "parallel", "J_meV": 6.57}, {"pair": "Co–Co", "distance_Å": 3.03, "neighbours": 1, "spins": "parallel", "J_meV": 3.19}, {"pair": "Co–Co", "distance_Å": 5.96, "neighbours": 2, "spins": "parallel", "J_meV": -0.43}, {"pair": "Co–Co", "distance_Å": 6.04, "neighbours": 4, "spins": "opposed", "J_meV": 0.03}, {"pair": "Co–Co", "distance_Å": 6.74, "neighbours": 8, "spins": "opposed", "J_meV": -0.62}]}, "structure": {"cell": {"a": 8.542, "c": 5.962}, "sites": [["Co", "4i", 0, 0.5, 0.246], ["Sb", "4j", 0.165, 0.1722, 0], ["Sb", "4j", 0.3348, 0.6784, 0], ["O", "4j", 0.1384, 0.3985, 0], ["O", "4j", 0.3616, 0.904, 0], ["O", "8k", 0.1771, 0.6799, 0.2483]], "relaxed_in": "r²SCAN+U (U = 2.3 eV on Co)", "starting_structure": "a calculated one from the Materials Project"}, "measured": ["The measured magnetic order is antiferromagnetic, in a C-type pattern, by neutron diffraction, on a powder, at low temperature (De Laune and Greaves, Journal of Solid State Chemistry, 2012).", "The measured Néel temperature is 79 K (quoted by Cumby et al., Journal of Materials Chemistry C, 2016).", "A real order can be non-collinear, or repeat over a longer distance than any of the few arrangements that are calculated."], "ground_state": {"method": "r²SCAN+U", "program": "dft", "energy_above_hull_meV_per_atom": 0, "magnetic_order": "antiferromagnetic"}, "notes_on_the_results": {"notes": ["They are fitted to E = −Σ J e·e over pairs of unit vectors, so a positive J favours parallel spins. There are 6 couplings, out to 6.7 Å, which take in those of longer bonds. The fit misses the energies by 0.00 meV per spin, where those energies span 15 meV per spin.", "All of one atom's couplings add up to: Co +13.7 meV. In such a sum each counts as positive where it favours this order. In the model, parallel spins lie 4.8 meV per spin above this order, with the structure held.", "In the model this order is stable against every small turn, so no spiral, canting or other order lies lower.", "The remaining notes are on the crystal's structure and ground state.", "The crystal's structure is within 0.1 Å of space group P4_2/mbc.", "The crystal's relaxation began in space group P4_2/mbc with 28 atoms in the primitive cell, and didn't keep that symmetry."]}, "run_times": {"this_property": ["r²SCAN+U single point, 10 runs (spin-polarised): from 12 s (28 atoms, 24 k-points) to 33 s (56 atoms, 16 k-points) on 16 vCPUs (AMD EPYC), summing to 4.4 min.", "r²SCAN+U single point, 3 runs (28 atoms, 24 k-points, spin-polarised): 33 to 42 s each on 4 vCPUs (AMD EPYC), summing to 1.9 min.", "UppASD, classical Heisenberg Monte Carlo temperature scan with the model's ground state and spin waves (4 spins and 32 couplings per cell, supercells of some thousands of spins): 29 s on 16 vCPUs (Intel Xeon).", "Together these used 85 vCPU-minutes."]}}